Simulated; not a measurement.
{"formula": "Mg4RhPtIn2", "space_group": "P-6m2", "property": "optical response and colour of a metal", "method": {"name": "r²SCAN", "program": "dft", "known_error": "In our tests on 21 metals, its reflectance near 633 nm missed the measured one by 4 percentage points in the median, but by 19 to 28 in copper, TiN and AuAl₂, and in an earlier test by 38 in VN."}, "notes": ["The spectrum is that of independent particles, without local fields or spin–orbit coupling. The free electrons' damping isn't calculated, but taken as 0.1 eV. The transitions between bands are smeared by 0.1 eV, and their lifetimes, which would smooth peaks and dips, are left out.", "A reflectance is a flat surface's at normal incidence, and the colour is that of its mirror reflection in daylight. They and ε are means over polarisations. The film is free-standing and has that mean ε, and the sunlight is AM1.5G. The sphere is far smaller than the wavelength, and a value for a range is a mean over photon energy. The dip is the lowest clear local minimum from 390 to 750 nm, and its place is only rough.", "The lowest plasmon is taken as the first energy at which ε₁ rises through zero with an ε₂ under 2, or under 5 if that zero is sharp. The strongest peak of energy loss can lie far higher. Over 8 eV ε₁ often grazes zero, so the plasmon can be many eV wide, and another zero could have counted. Its energy hasn't been tested against measurement."], "values": {"unscreened_plasma_energy_of_free_electrons_eV": 5.68, "least_unscreened_plasma_energy_over_polarisations_eV": 4.43, "polarisation_of_plasmon_and_onset": "across c", "lowest_plasmon_eV": 12.98, "interband_onset_eV": null, "reflectance_percent": {"450 nm": 46, "550 nm": 55, "633 nm": 54, "650 nm": 53}, "permittivity_at_633_nm": {"ε1": -2.1, "ε2": 16}, "dip_in_reflectance": {"wavelength_nm": 390, "reflectance_percent": 41}, "interband_ε2": {"0.5 eV": 51, "0.75 eV": 28, "1 eV": 16, "1.25 eV": 12, "1.5 eV": 10, "2 eV": 16, "3 eV": 9.1, "5 eV": 5.5}, "plasmonic_quality_−ε1/ε2_at_633_nm": 0.13, "colour_CIELAB": {"L*": 79, "a*": -4, "b*": 8, "C*": 9}, "sunlight_absorbed_by_an_opaque_piece_percent": 37, "daylight_through_a_10_nm_film_percent": 31, "width_of_hyperbolic_range_eV": 0.0, "absorption_of_a_small_sphere_in_water_um2_per_um3": {"400 to 700 nm": 23, "700 to 1350 nm": 7.2}, "mean_interband_ε2_from_800_to_2500_nm": 20}, "structure": {"cell": {"a": 4.625, "c": 8.39}, "sites": [["Mg", "2g", 0, 0, 0.325], ["Mg", "2h", "1/3", "2/3", 0.1708], ["Rh", "1a", 0, 0, 0], ["Pt", "1d", "1/3", "2/3", 0.5], ["In", "1e", "2/3", "1/3", 0], ["In", "1f", "2/3", "1/3", 0.5]], "relaxed_in": "r²SCAN", "starting_structure": "a calculated one from the Open Quantum Materials Database"}, "ground_state": {"method": "r²SCAN", "program": "dft", "energy_above_hull_meV_per_atom": 23, "magnetic_order": "none"}, "notes_on_the_results": {"notes": ["The free electrons' plasma energy is 5.68 eV (6.2 across c and 4.4 along c). The plasmon is given for light polarised across c, where the crystal conducts best. With the transitions between bands, the lowest plasmon lies at 12.98 eV, where that polarisation's ε₁ rises through zero and ε₂, with the free electrons' part, is 0.60.", "Up to 8 eV, the mean ε₂ of the transitions between bands has a local peak of 16 at 2.0 eV. For light polarised across c, the ε₂ of the transitions between bands is already over 1 at 0.3 eV, the lowest energy that is looked at, so no onset is given. A clear window, in which it stays under 1 just above the plasmon, is looked for only where the plasmon lies under 5 eV.", "At 633 nm, by axis, ε is −3.8 + 13i across c and 1.2 + 24i along c. Depending on the polarisation, it reflects 53% across c and 56% along c, a contrast of 2 points by the unrounded values.", "The absorption of a small sphere of it in water has no strong, clear peak between 0.5 and 5 eV, but rises to 91 μm² per μm³ by 5 eV. The sphere's plasmon needs ε₁ near −3.5 and a small ε₂.", "From 1.45 eV to 1.97 eV, ε₁ is negative for one polarisation and positive for another, and that is the widest of several such stretches. But to count as hyperbolic it has to be larger in size than ε₂ in both, and no such range is 0.05 eV wide. Within that stretch it comes nearest at 1.72 eV, where ε is −7.6 + 11i across c and 7.7 + 14i along c."]}, "run_times": {"this_property": ["r²SCAN single point with independent-particle optics (8 atoms, 600 k-points, 108 bands, k·p interpolation between the k-points): 77 s on 4 vCPUs (AMD EPYC)."]}}